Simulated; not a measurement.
{"formula": "NaLi3(NH2)4", "space_group": "I-4", "property": "second-order optical susceptibility", "method": {"name": "r²SCAN perturbation theory to third order, for the electrons at low frequency with the ions held", "program": "The DFT code, with our own scripts for the figures over directions", "known_error": "In our tests on 17 crystals with gaps over 1.5 eV in r²SCAN, a main entry was typically 15% from the one measured with infrared light and at worst 3 times it, in NaNO₂, and small entries were far rougher."}, "notes": ["The response has local fields but no excitons, and keeps r²SCAN's own gap, which is about 3.2 eV on its k-mesh, though a mesh can miss the band edges.", "d is half of χ⁽²⁾, in Voigt's notation with x, y and z along a, b and c. Symmetry, and Kleinman's at low frequency, gives the entries that aren't listed, and all change sign in the inverted crystal.", "A powder's d is Kurtz and Perry's root mean square over orientations, which ignores phase matching. The largest d is a size, without its sign.", "Miller's ratio is the powder's d over the cube of the mean linear susceptibility.", "The groups that contain hydrogen are held in one orientation here. In a real crystal such groups often turn or are disordered, which can average their share of the effect away.", "The remaining notes are on the crystal's structure and ground state.", "The gap in r²SCAN is typically 20 to 30% too narrow, by our tests."], "values": {"powder_d_pm_per_V": 0.17, "largest_d_with_pump_and_harmonic_polarised_alike_pm_per_V": 0.23, "light_polarised_for_that_d": "at θ = 55° from z and φ = 30° from x", "d_pm_per_V": {"d14": 0.17, "d31": 0.1}, "refractive_indices_for_light_polarised": {"across c": 1.569, "along c": 1.582}, "miller_ratio_pm_per_V": 0.052}, "structure": {"cell": {"a": 4.993, "c": 11.474}, "sites": [["Na", "2a", 0, 0, 0], ["Li", "2c", 0, 0.5, 0.25], ["Li", "4e", 0, 0, 0.2386], ["N", "8g", 0.2322, 0.2584, 0.3519], ["H", "8g", 0.0771, 0.6767, 0.6383], ["H", "8g", 0.0958, 0.2566, 0.4184]], "relaxed_in": "r²SCAN", "starting_structure": "a calculated one from the Materials Project"}, "ground_state": {"method": "r²SCAN", "program": "dft", "energy_above_hull_meV_per_atom": 0, "magnetic_order": "none"}, "run_times": {"this_property": ["r²SCAN DFPT Raman tensors and χ⁽²⁾ with their ground state (16 atoms, 4×4×4 k-mesh, further k-points of its own for the field's response): 19 s on 16 vCPUs (Intel Xeon)."]}}